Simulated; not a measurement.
{"formula": "CdZnSe2", "space_group": "Cm", "property": "point defect", "of": {"defect": "N on Se's site", "site": ["Se", "2a", 0.6731, 0, 0.5285]}, "method": {"name": "HSE06 supercell at one k-point, with the atoms held where r²SCAN+rVV10 left them after a search in PBEsol, and corrected for its size", "program": "VASP 6.6.1, with our DFT code for the band gap and the permittivities, and pydefect 0.10.1 for the correction", "known_error": "Only two deep acceptors' levels were checked, which were 0.06 and 0.13 eV deeper than measured."}, "notes": ["Only the nearest neighbours are listed, so longer bonds may be left out.", "A shallow level's depth isn't the hybrid's own, since the model takes its mass and permittivity from the study in r²SCAN.", "The remaining notes are on the crystal's structure and ground state.", "The gap in r²SCAN+rVV10 is typically 20 to 30% too narrow, by our tests."], "caution": "Some of these results are doubtful; see the notes after them.", "values": {"host_band_gap_eV": 1.85, "stable_charges": [0, -1], "transition_levels": [{"charges": "0/-1", "above_valence_band_eV": 0.08, "below_conduction_band_eV": 1.77, "kind": "shallow acceptor"}]}, "structure": {"cell": {"a": 13.726, "b": 4.123, "c": 7.23, "beta": 99.62}, "sites": [["Cd", "2a", 0, 0, 0], ["Cd", "2a", 0.2438, 0, 0.7335], ["Zn", "2a", 0.4926, 0, 0.484], ["Zn", "2a", 0.7485, 0, 0.2447], ["Se", "2a", 0.1949, 0, 0.0709], ["Se", "2a", 0.4381, 0, 0.7878], ["Se", "2a", 0.6731, 0, 0.5285], ["Se", "2a", 0.9295, 0, 0.3179]], "relaxed_in": "r²SCAN+rVV10", "starting_structure": "a calculated one from the Alexandria database"}, "ground_state": {"method": "r²SCAN+rVV10", "program": "our DFT code", "energy_above_hull_meV_per_atom": 10, "magnetic_order": "none"}, "notes_on_the_results": {"notes": ["Charges from +1 to −1 were calculated, in a supercell of 48 atoms whose images lie 11.0 Å apart. There, at one mean-value k-point, away from Γ, VASP relaxed ten defect structures with PBEsol, and then, with r²SCAN+rVV10, the best at each charge that the defect held. A relaxation stops, often at its first step in the second functional, once it is predicted to gain under 4 meV more in the first or 8 meV in the second, and that gain is counted. One that runs out of steps may have up to 50 meV left. The size correction (after Kumagai and Oba) uses a static permittivity of 9.7 to 9.8 by axis. Of three sites it is on the one that is lowest at a charge of −1, by 0.01 and 0.14 eV in PBEsol. Its other charges were started only there, and on another site its levels may differ. Of the four sites that Se has, only three were calculated.", "VASP then ran HSE06 on two of the defect's structures and on the perfect cell, with the atoms held. Those are the states that were stable in r²SCAN or might become so, and the hybrid hasn't tested any other charge. The valence-band top is the perfect cell's highest level, moved by r²SCAN's step from its k-point to the true top, and the gap of 1.8 eV is HSE06's by our DFT code.", "As the Fermi level rises through the gap, the defect's charge goes from 0 to −1. (0/−1) is shallow: no deeper state of its hole was found, and a hydrogen-like model with a calculated band mass of 0.54 free-electron masses binds it by roughly 0.078 eV. No positive state was found to be stable in the gap.", "Counting from the valence-band top, the study from r²SCAN+rVV10's energies, in the same gap, has (0/−1) shallow, about 0.078 eV from the valence-band top by a hydrogen-like model.", "At a charge of −1, it has 2 Zn at 1.94 Å and 2 Cd at 2.19 Å, where Se had 2 Zn at 2.45 Å and 2 Cd at 2.63 Å.", "In HSE06 some of the charge is in a band at a charge of 0, so that state is left out.", "These further numbers aren't settled. A state at a charge of 0 isn't counted, since some of the charge is in a band. If it is counted, then by HSE06's own states, at 0 and −1, (0/−1) lies 0.16 eV above the valence-band top. The energy of so spread a hole depends on the cell. At its one k-point, the perfect crystal's highest filled level lies 0.13 eV below the valence-band top, and the hole gains up to 0.11 eV by exchange with itself.", "The remaining notes are on the crystal's structure and ground state.", "Another structure of this formula, one built by analogy in space group I-42d, lies 5 meV per atom below the crystal."]}, "run_times": {"this_property": ["Our DFT code, r²SCAN single point, 2 runs (8 atoms): 9 s (48 k-points) and 24 s (200 k-points) on 4 vCPUs (AMD EPYC).", "Our DFT code, r²SCAN single point with band energies, 3 runs (8 atoms): from 8 s (48 k-points, bands at 5 k-points) to 26 s (48 k-points, bands at 108 k-points) on 4 vCPUs (AMD EPYC), summing to 51 s.", "Our DFT code, HSE06 single point (8 atoms, 80 k-points): 1.8 min on 16 vCPUs (AMD EPYC).", "Our DFT code, r²SCAN DFPT Γ-point phonons, permittivity and Born charges with their ground state (8 atoms, 128 k-points, 363-point k-mesh for the density and further k-points of its own for the field's response): 2.2 min on 16 vCPUs (AMD EPYC).", "pydefect, finite-size charge corrections, 10 runs: 2 to 3 s each on 4 vCPUs, summing to 25 s.", "Its runs, timed or not, include those on the perfect crystal, and the semilocal search for the defect's structures."]}}